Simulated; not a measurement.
{"material": "amorphous Ge₀.₉Be₀.₁O₁.₉ on 4H-SiC", "family": "amorphous insulators on GaN and silicon carbide", "design": {"channel": "4H-SiC", "host": "Ge", "guest": "Be", "share": 0.1, "nitrogen": 0}, "what": "one periodic stack of amorphous Ge₀.₉Be₀.₁O₁.₉ and 4H-SiC(0001), with two interfaces", "formula": "Be4C120Ge34H24O84Si120", "method": "Quenched from the melt with the learned potential PET-MAD, and partly relaxed in r²SCAN with the channel's inner planes held. The barriers use this stack's line-up, HSE06 edges for the channel, and dielectric-dependent PBE0 edges for the vibrating glass. The channel is two mirrored halves, whose backs are capped with hydrogen and face each other across a gap.", "check_against_measurements": {"summary": "Barriers for holes were compared with 18 photoemission values from three groups, mostly of simple oxides on GaN. A change of insulator within one group's values was 0.63 eV off, against 1.03 eV for predicting no change, but among the metal oxides alone it was hardly better than predicting no change. Barriers for electrons failed the same check (1.6 eV off, no better than no change), and oxynitrides, the interface's own dipole and the other properties are unchecked.", "properties": {"barrier for holes": {"bar": "missed, with an error in a change of 0.63 eV, where 0.5 was allowed and predicting no change gives 1.03", "least_change_taken_as_resolved": "0.65 eV"}}, "failed": {"barrier for electrons": "an error in a change of 1.63 eV, against a bar of 0.50 and 1.60 for predicting no change"}}, "known_limit": "Against 12 measured cases on GaN and SiC, ten of this method's conduction edges were within about 0.8 eV, as often high as low. MgO's was about 3 eV too low, and that of an oxide of Al and Ti 1.5 eV too high. So a change in the barrier for electrons between insulators was no better than predicting none.", "caveats": ["By our own rule, a cell is partly crystallised if its cations' strongest Bragg peak is over half a perfect crystal's. Glassy ones have 0.15 to 0.4 of it, and some lie between.", "The hybrid's gaps of these glasses can miss those of real films by about 2 eV either way. Silica's is 9.9 eV against a measured 8.9 (Afanas'ev and Stesmans, 2000), and MgO's barriers on GaN are 2.3 eV for holes and 0.1 for electrons, against a measured 1.2 and 2.8 (Supardan and colleagues, 2019)."], "quench_ps": 14.7, "partly_crystallised": false, "strongest_bragg_peak_of_the_cations": 0.226, "barriers_ev": {"electrons": 0.118, "holes": 3.495}, "r2scan_gap_at_one_k_point_ev": 2.148, "largest_force_left_ev_angstrom": 0.265, "structure_from_learned_potential": {"lattice_angstrom": [[9.228, 5.328, 0.0], [-9.228, 5.328, 0.0], [0.0, 0.0, 47.904]], "sites_fractional": [["Si", 0.0019, 0.5031, 0.5716], ["Si", 0.1617, 0.8328, 0.5725], ["Si", 0.9984, 0.998, 0.5732], ["Si", 0.1624, 0.3343, 0.5705], ["Si", 0.3366, 0.6733, 0.5712], ["Si", 0.3328, 0.166, 0.5732], ["Si", 0.493, 0.4995, 0.5733], ["Si", 0.6661, 0.8358, 0.5723], ["Si", 0.4978, 0.0005, 0.5709], ["Si", 0.6669, 0.3356, 0.5723], ["Si", 0.8364, 0.6715, 0.5728], ["Si", 0.8296, 0.172, 0.5726], ["C", 0.1676, 0.6692, 0.559], ["C", 0.3304, 0.9998, 0.5592], ["C", 0.1658, 0.1672, 0.5599], ["C", 0.3308, 0.5023, 0.5588], ["C", 0.5018, 0.8363, 0.5577], ["C", 0.4988, 0.3351, 0.5601], ["C", 0.6642, 0.6662, 0.5605], ["C", 0.8335, 0.0041, 0.5603], ["C", 0.664, 0.1685, 0.5586], ["C", 0.8343, 0.5025, 0.5595], ["C", 0.9991, 0.8355, 0.558], ["C", 0.997, 0.3347, 0.5582], ["Si", 0.1667, 0.6672, 0.5196], ["Si", 0.3325, 0.9999, 0.5198], ["Si", 0.1665, 0.1661, 0.52], ["Si", 0.3332, 0.5006, 0.5195], ["Si", 0.5004, 0.8338, 0.519], ["Si", 0.4998, 0.3337, 0.5201], ["Si", 0.6662, 0.6664, 0.5203], ["Si", 0.8335, 0.0007, 0.5202], ["Si", 0.6663, 0.1669, 0.5195], ["Si", 0.8336, 0.5006, 0.5199], ["Si", 0.9998, 0.8338, 0.5195], ["Si", 0.9991, 0.3334, 0.5192], ["C", 0.1667, 0.5, 0.5065], ["C", 0.3333, 0.8333, 0.5065], ["C", 0.1667, 1.0, 0.5065], ["C", 0.3333, 0.3333, 0.5065], ["C", 0.5, 0.6667, 0.5065], ["C", 0.5, 0.1667, 0.5065], ["C", 0.6667, 0.5, 0.5065], ["C", 0.8333, 0.8333, 0.5065], ["C", 0.6667, 1.0, 0.5065], ["C", 0.8333, 0.3333, 0.5065], ["C", 0.0, 0.6667, 0.5065], ["C", 0.0, 0.1667, 0.5065], ["Si", 0.1667, 0.5, 0.4669], ["Si", 0.3333, 0.8333, 0.4669], ["Si", 0.1667, 1.0, 0.4669], ["Si", 0.3333, 0.3333, 0.4669], ["Si", 0.5, 0.6667, 0.4669], ["Si", 0.5, 0.1667, 0.4669], ["Si", 0.6667, 0.5, 0.4669], ["Si", 0.8333, 0.8333, 0.4669], ["Si", 0.6667, 1.0, 0.4669], ["Si", 0.8333, 0.3333, 0.4669], ["Si", 0.0, 0.6667, 0.4669], ["Si", 0.0, 0.1667, 0.4669], ["C", 0.1667, 0.6667, 0.4538], ["C", 0.3333, 0.0, 0.4538], ["C", 0.1667, 0.1667, 0.4538], ["C", 0.3333, 0.5, 0.4538], ["C", 0.5, 0.8333, 0.4538], ["C", 0.5, 0.3333, 0.4538], ["C", 0.6667, 0.6667, 0.4538], ["C", 0.8333, 0.0, 0.4538], ["C", 0.6667, 0.1667, 0.4538], ["C", 0.8333, 0.5, 0.4538], ["C", 0.0, 0.8333, 0.4538], ["C", 0.0, 0.3333, 0.4538], ["Si", 0.1667, 0.6667, 0.4144], ["Si", 0.3333, 0.0, 0.4144], ["Si", 0.1667, 0.1667, 0.4144], ["Si", 0.3333, 0.5, 0.4144], ["Si", 0.5, 0.8333, 0.4144], ["Si", 0.5, 0.3333, 0.4144], ["Si", 0.6667, 0.6667, 0.4144], ["Si", 0.8333, 0.0, 0.4144], ["Si", 0.6667, 0.1667, 0.4144], ["Si", 0.8333, 0.5, 0.4144], ["Si", 0.0, 0.8333, 0.4144], ["Si", 0.0, 0.3333, 0.4144], ["C", 1.0, 0.5, 0.4014], ["C", 0.1667, 0.8333, 0.4014], ["C", 0.0, 0.0, 0.4014], ["C", 0.1667, 0.3333, 0.4014], ["C", 0.3333, 0.6667, 0.4014], ["C", 0.3333, 0.1667, 0.4014], ["C", 0.5, 0.5, 0.4014], ["C", 0.6667, 0.8333, 0.4014], ["C", 0.5, 1.0, 0.4014], ["C", 0.6667, 0.3333, 0.4014], ["C", 0.8333, 0.6667, 0.4014], ["C", 0.8333, 0.1667, 0.4014], ["Si", 1.0, 0.5, 0.3618], ["Si", 0.1667, 0.8333, 0.3618], ["Si", 0.0, 0.0, 0.3618], ["Si", 0.1667, 0.3333, 0.3618], ["Si", 0.3333, 0.6667, 0.3618], ["Si", 0.3333, 0.1667, 0.3618], ["Si", 0.5, 0.5, 0.3618], ["Si", 0.6667, 0.8333, 0.3618], ["Si", 0.5, 1.0, 0.3618], ["Si", 0.6667, 0.3333, 0.3618], ["Si", 0.8333, 0.6667, 0.3618], ["Si", 0.8333, 0.1667, 0.3618], ["C", 0.1667, 0.6667, 0.3487], ["C", 0.3333, 0.0, 0.3487], ["C", 0.1667, 0.1667, 0.3487], ["C", 0.3333, 0.5, 0.3487], ["C", 0.5, 0.8333, 0.3487], ["C", 0.5, 0.3333, 0.3487], ["C", 0.6667, 0.6667, 0.3487], ["C", 0.8333, 0.0, 0.3487], ["C", 0.6667, 0.1667, 0.3487], ["C", 0.8333, 0.5, 0.3487], ["C", 0.0, 0.8333, 0.3487], ["C", 0.0, 0.3333, 0.3487], ["H", 0.1667, 0.6667, 0.3263], ["H", 0.3333, 0.0, 0.3263], ["H", 0.1667, 0.1667, 0.3263], ["H", 0.3333, 0.5, 0.3263], ["H", 0.5, 0.8333, 0.3263], ["H", 0.5, 0.3333, 0.3263], ["H", 0.6667, 0.6667, 0.3263], ["H", 0.8333, 0.0, 0.3263], ["H", 0.6667, 0.1667, 0.3263], ["H", 0.8333, 0.5, 0.3263], ["H", 0.0, 0.8333, 0.3263], ["H", 0.0, 0.3333, 0.3263], ["Si", 0.9968, 0.501, 0.9998], ["Si", 0.1627, 0.8313, 0.0025], ["Si", 0.0043, 0.0048, 0.9998], ["Si", 0.1719, 0.3393, 0.9999], ["Si", 0.3341, 0.6673, 0.0015], ["Si", 0.3343, 0.1624, 0.9989], ["Si", 0.5, 0.5044, 0.0008], ["Si", 0.6635, 0.836, 1.0], ["Si", 0.4925, 0.9956, 0.0003], ["Si", 0.6708, 0.3414, 0.9978], ["Si", 0.8341, 0.6715, 0.0016], ["Si", 0.8323, 0.1642, 0.9982], ["C", 0.1654, 0.6646, 0.0134], ["C", 0.3313, 0.9988, 0.0142], ["C", 0.1711, 0.1708, 0.0125], ["C", 0.3339, 0.5027, 0.0145], ["C", 0.4983, 0.8346, 0.0141], ["C", 0.5006, 0.3338, 0.0115], ["C", 0.6668, 0.6707, 0.0134], ["C", 0.8339, 0.0007, 0.0125], ["C", 0.6644, 0.1676, 0.0105], ["C", 0.8327, 0.5023, 0.0139], ["C", 0.9995, 0.8371, 0.0142], ["C", 0.9989, 0.3329, 0.0117], ["Si", 0.1663, 0.6658, 0.0528], ["Si", 0.3333, 0.0002, 0.053], ["Si", 0.1678, 0.1676, 0.0521], ["Si", 0.3333, 0.5003, 0.0531], ["Si", 0.4997, 0.8336, 0.053], ["Si", 0.5002, 0.3331, 0.0517], ["Si", 0.6667, 0.6676, 0.0526], ["Si", 0.8336, 0.0002, 0.0521], ["Si", 0.6664, 0.1672, 0.0515], ["Si", 0.8328, 0.4999, 0.0527], ["Si", 0.9997, 0.8343, 0.053], ["Si", 0.9996, 0.333, 0.0518], ["C", 0.1667, 0.5, 0.0656], ["C", 0.3333, 0.8333, 0.0656], ["C", 0.1667, 1.0, 0.0656], ["C", 0.3333, 0.3333, 0.0656], ["C", 0.5, 0.6667, 0.0656], ["C", 0.5, 0.1667, 0.0656], ["C", 0.6667, 0.5, 0.0656], ["C", 0.8333, 0.8333, 0.0656], ["C", 0.6667, 1.0, 0.0656], ["C", 0.8333, 0.3333, 0.0656], ["C", 0.0, 0.6667, 0.0656], ["C", 0.0, 0.1667, 0.0656], ["Si", 0.1667, 0.5, 0.1051], ["Si", 0.3333, 0.8333, 0.1051], ["Si", 0.1667, 1.0, 0.1051], ["Si", 0.3333, 0.3333, 0.1051], ["Si", 0.5, 0.6667, 0.1051], ["Si", 0.5, 0.1667, 0.1051], ["Si", 0.6667, 0.5, 0.1051], ["Si", 0.8333, 0.8333, 0.1051], ["Si", 0.6667, 1.0, 0.1051], ["Si", 0.8333, 0.3333, 0.1051], ["Si", 0.0, 0.6667, 0.1051], ["Si", 0.0, 0.1667, 0.1051], ["C", 0.1667, 0.6667, 0.1183], ["C", 0.3333, 0.0, 0.1183], ["C", 0.1667, 0.1667, 0.1183], ["C", 0.3333, 0.5, 0.1183], ["C", 0.5, 0.8333, 0.1183], ["C", 0.5, 0.3333, 0.1183], ["C", 0.6667, 0.6667, 0.1183], ["C", 0.8333, 0.0, 0.1183], ["C", 0.6667, 0.1667, 0.1183], ["C", 0.8333, 0.5, 0.1183], ["C", 0.0, 0.8333, 0.1183], ["C", 0.0, 0.3333, 0.1183], ["Si", 0.1667, 0.6667, 0.1577], ["Si", 0.3333, 0.0, 0.1577], ["Si", 0.1667, 0.1667, 0.1577], ["Si", 0.3333, 0.5, 0.1577], ["Si", 0.5, 0.8333, 0.1577], ["Si", 0.5, 0.3333, 0.1577], ["Si", 0.6667, 0.6667, 0.1577], ["Si", 0.8333, 0.0, 0.1577], ["Si", 0.6667, 0.1667, 0.1577], ["Si", 0.8333, 0.5, 0.1577], ["Si", 0.0, 0.8333, 0.1577], ["Si", 0.0, 0.3333, 0.1577], ["C", 1.0, 0.5, 0.1707], ["C", 0.1667, 0.8333, 0.1707], ["C", 0.0, 0.0, 0.1707], ["C", 0.1667, 0.3333, 0.1707], ["C", 0.3333, 0.6667, 0.1707], ["C", 0.3333, 0.1667, 0.1707], ["C", 0.5, 0.5, 0.1707], ["C", 0.6667, 0.8333, 0.1707], ["C", 0.5, 1.0, 0.1707], ["C", 0.6667, 0.3333, 0.1707], ["C", 0.8333, 0.6667, 0.1707], ["C", 0.8333, 0.1667, 0.1707], ["Si", 1.0, 0.5, 0.2102], ["Si", 0.1667, 0.8333, 0.2102], ["Si", 0.0, 0.0, 0.2102], ["Si", 0.1667, 0.3333, 0.2102], ["Si", 0.3333, 0.6667, 0.2102], ["Si", 0.3333, 0.1667, 0.2102], ["Si", 0.5, 0.5, 0.2102], ["Si", 0.6667, 0.8333, 0.2102], ["Si", 0.5, 1.0, 0.2102], ["Si", 0.6667, 0.3333, 0.2102], ["Si", 0.8333, 0.6667, 0.2102], ["Si", 0.8333, 0.1667, 0.2102], ["C", 0.1667, 0.6667, 0.2234], ["C", 0.3333, 0.0, 0.2234], ["C", 0.1667, 0.1667, 0.2234], ["C", 0.3333, 0.5, 0.2234], ["C", 0.5, 0.8333, 0.2234], ["C", 0.5, 0.3333, 0.2234], ["C", 0.6667, 0.6667, 0.2234], ["C", 0.8333, 0.0, 0.2234], ["C", 0.6667, 0.1667, 0.2234], ["C", 0.8333, 0.5, 0.2234], ["C", 0.0, 0.8333, 0.2234], ["C", 0.0, 0.3333, 0.2234], ["H", 0.1667, 0.6667, 0.2457], ["H", 0.3333, 0.0, 0.2457], ["H", 0.1667, 0.1667, 0.2457], ["H", 0.3333, 0.5, 0.2457], ["H", 0.5, 0.8333, 0.2457], ["H", 0.5, 0.3333, 0.2457], ["H", 0.6667, 0.6667, 0.2457], ["H", 0.8333, 0.0, 0.2457], ["H", 0.6667, 0.1667, 0.2457], ["H", 0.8333, 0.5, 0.2457], ["H", 0.0, 0.8333, 0.2457], ["H", 0.0, 0.3333, 0.2457], ["O", 0.1462, 0.8244, 0.6063], ["O", 0.3543, 0.692, 0.6055], ["O", 0.6087, 0.9802, 0.9215], ["O", 0.7546, 0.108, 0.695], ["O", 0.8318, 0.1579, 0.9643], ["O", 0.1567, 0.8438, 0.7999], ["Ge", 0.9452, 0.8706, 0.7316], ["O", 0.7216, 0.5788, 0.9169], ["O", 0.5369, 0.5362, 0.8724], ["O", 0.0214, 0.0174, 0.9664], ["Ge", 0.7908, 0.084, 0.9304], ["O", 0.8871, 0.5678, 0.7968], ["Ge", 0.0554, 0.5116, 0.8545], ["O", 0.8241, 0.9352, 0.7296], ["O", 0.9075, 0.7165, 0.7118], ["Ge", 0.2247, 0.8029, 0.77], ["Ge", 0.7608, 0.2827, 0.6303], ["O", 0.654, 0.8397, 0.6066], ["Ge", 0.5001, 0.832, 0.9443], ["Ge", 0.3062, 0.621, 0.8078], ["Ge", 0.5506, 0.5571, 0.9083], ["O", 0.5814, 0.5029, 0.7581], ["O", 0.9222, 0.8083, 0.883], ["O", 0.2442, 0.5207, 0.6471], ["O", 0.8937, 0.8107, 0.8248], ["O", 0.0097, 0.5012, 0.6063], ["O", 0.3479, 0.5125, 0.7867], ["O", 0.4968, 0.5126, 0.6627], ["O", 0.6499, 0.4703, 0.6997], ["Ge", 0.8433, 0.603, 0.6781], ["O", 0.4799, 0.6743, 0.9235], ["O", 0.1533, 0.8248, 0.9688], ["O", 0.6721, 0.3367, 0.6064], ["O", 0.3894, 0.4118, 0.9204], ["O", 0.2457, 0.2734, 0.6494], ["O", 0.9687, 0.5458, 0.6933], ["Ge", 0.0508, 0.045, 0.9303], ["Ge", 0.5922, 0.0189, 0.6763], ["Ge", 0.0637, 0.3297, 0.9049], ["O", 0.896, 0.7504, 0.6571], ["O", 0.3371, 0.1331, 0.9649], ["O", 0.6301, 0.1419, 0.6499], ["Ge", 0.0874, 0.4222, 0.6272], ["O", 0.1704, 0.5052, 0.9229], ["Ge", 0.872, 0.8809, 0.8563], ["O", 0.3474, 0.6669, 0.9664], ["O", 0.3783, 0.2775, 0.7951], ["O", 0.4626, 0.9787, 0.7024], ["Ge", 0.0054, 0.8629, 0.7966], ["Ge", 0.5054, 0.8462, 0.6209], ["O", 0.7894, 0.4348, 0.6572], ["Ge", 0.5608, 0.6497, 0.8444], ["O", 0.9141, 0.7754, 0.7646], ["Ge", 0.4847, 0.0495, 0.7362], ["O", 0.1217, 0.2824, 0.8131], ["O", 0.8734, 0.2181, 0.7497], ["Ge", 0.8438, 0.5344, 0.9497], ["O", 0.1297, 0.2187, 0.9155], ["Be", 0.8687, 0.6772, 0.9008], ["O", 0.8688, 0.9782, 0.9202], ["O", 0.5933, 0.0166, 0.759], ["Ge", 0.1519, 0.6591, 0.9125], ["Ge", 0.9443, 0.1705, 0.8252], ["O", 0.7096, 0.2745, 0.7938], ["Ge", 0.344, 0.5013, 0.947], ["Ge", 0.8374, 0.4172, 0.8164], ["Ge", 0.2826, 0.133, 0.6417], ["O", 0.6867, 0.8222, 0.8558], ["Ge", 0.4711, 0.3632, 0.6821], ["O", 0.1523, 0.6667, 0.8766], ["O", 0.1325, 0.5605, 0.8207], ["O", 0.9986, 0.9834, 0.6072], ["O", 0.1932, 0.3621, 0.9661], ["O", 0.166, 0.9773, 0.9214], ["O", 0.496, 0.99, 0.6051], ["O", 0.4099, 0.6674, 0.8381], ["O", 0.4695, 0.492, 0.6073], ["O", 0.4558, 0.9616, 0.9658], ["O", 0.8551, 0.6876, 0.6062], ["Be", 0.9719, 0.6062, 0.7236], ["O", 0.1837, 0.279, 0.7543], ["O", 0.8321, 0.4917, 0.7428], ["O", 0.1552, 0.3384, 0.6049], ["O", 0.8289, 0.1949, 0.6065], ["O", 0.3477, 0.7586, 0.7836], ["O", 0.1197, 0.0145, 0.7243], ["O", 0.5468, 0.2347, 0.7343], ["O", 0.5196, 0.8543, 0.6573], ["O", 0.0636, 0.0401, 0.7867], ["O", 0.3415, 0.1634, 0.607], ["O", 0.9644, 0.62, 0.919], ["Ge", 0.1958, 0.2223, 0.7876], ["O", 0.1462, 0.9638, 0.6509], ["Ge", 0.2793, 0.961, 0.9472], ["O", 0.8051, 0.0627, 0.8012], ["Ge", 0.3596, 0.4523, 0.637], ["O", 0.8405, 0.6762, 0.9675], ["O", 0.3041, 0.8211, 0.9256], ["O", 0.9838, 0.51, 0.9659], ["O", 0.6012, 0.5687, 0.8162], ["O", 0.0995, 0.3881, 0.8706], ["Ge", 0.0054, 0.8375, 0.6257], ["Be", 0.913, 0.4237, 0.6722], ["Be", 0.9175, 0.6072, 0.7666], ["O", 0.8774, 0.2493, 0.9114], ["O", 0.3129, 0.9616, 0.7505], ["O", 0.4954, 0.5209, 0.9676], ["O", 0.953, 0.0711, 0.8537], ["O", 0.3535, 0.3186, 0.7105], ["O", 0.0394, 0.2104, 0.7043], ["Ge", 0.6498, 0.4206, 0.7364], ["O", 0.943, 0.3313, 0.6512], ["O", 0.6924, 0.3708, 0.9633], ["Ge", 0.4837, 0.4666, 0.7893], ["O", 0.6462, 0.8487, 0.9664], ["Ge", 0.7452, 0.1467, 0.7772], ["Ge", 0.8702, 0.1148, 0.7209], ["Ge", 0.1786, 0.2022, 0.7221], ["O", 0.902, 0.3056, 0.8328], ["O", 0.0779, 0.6686, 0.7506], ["O", 0.4353, 0.2035, 0.6652], ["O", 0.8847, 0.5047, 0.8505]]}, "structure_after_r2scan": {"lattice_angstrom": [[9.228, 5.328, 0.0], [-9.228, 5.328, 0.0], [0.0, 0.0, 47.904]], "sites_fractional": [["Si", 0.0042, 0.5023, 0.5711], ["Si", 0.1628, 0.8317, 0.5717], ["Si", 0.9998, 0.9977, 0.5725], ["Si", 0.1637, 0.3326, 0.5702], ["Si", 0.3349, 0.6709, 0.5702], ["Si", 0.334, 0.1651, 0.5722], ["Si", 0.4948, 0.4986, 0.5739], ["Si", 0.666, 0.8336, 0.572], ["Si", 0.4991, 0.0009, 0.5707], ["Si", 0.6698, 0.3342, 0.5726], ["Si", 0.8373, 0.6708, 0.5729], ["Si", 0.8314, 0.1677, 0.5715], ["C", 0.1676, 0.6681, 0.5583], ["C", 0.3317, 0.9988, 0.5588], ["C", 0.167, 0.1664, 0.5595], ["C", 0.3322, 0.5007, 0.5589], ["C", 0.5018, 0.8353, 0.5577], ["C", 0.5014, 0.335, 0.5604], ["C", 0.6649, 0.6648, 0.5606], ["C", 0.8338, 0.0008, 0.5598], ["C", 0.6655, 0.1675, 0.5585], ["C", 0.8354, 0.5018, 0.5598], ["C", 0.9996, 0.8344, 0.5578], ["C", 0.9982, 0.3331, 0.558], ["Si", 0.1666, 0.667, 0.5192], ["Si", 0.3327, 0.9996, 0.5195], ["Si", 0.1666, 0.166, 0.5197], ["Si", 0.3336, 0.5003, 0.5195], ["Si", 0.5005, 0.8337, 0.5189], ["Si", 0.5006, 0.334, 0.5202], ["Si", 0.6662, 0.6659, 0.5203], ["Si", 0.8334, 0.9999, 0.5199], ["Si", 0.6663, 0.1669, 0.5193], ["Si", 0.8337, 0.5005, 0.5199], ["Si", 0.9999, 0.8335, 0.5193], ["Si", 0.9994, 0.3332, 0.5191], ["C", 0.1667, 0.5, 0.5065], ["C", 0.3333, 0.8333, 0.5065], ["C", 0.1667, 1.0, 0.5065], ["C", 0.3333, 0.3333, 0.5065], ["C", 0.5, 0.6667, 0.5065], ["C", 0.5, 0.1667, 0.5065], ["C", 0.6667, 0.5, 0.5065], ["C", 0.8333, 0.8333, 0.5065], ["C", 0.6667, 1.0, 0.5065], ["C", 0.8333, 0.3333, 0.5065], ["C", 0.0, 0.6667, 0.5065], ["C", 0.0, 0.1667, 0.5065], ["Si", 0.1667, 0.5, 0.4669], ["Si", 0.3333, 0.8333, 0.4669], ["Si", 0.1667, 1.0, 0.4669], ["Si", 0.3333, 0.3333, 0.4669], ["Si", 0.5, 0.6667, 0.4669], ["Si", 0.5, 0.1667, 0.4669], ["Si", 0.6667, 0.5, 0.4669], ["Si", 0.8333, 0.8333, 0.4669], ["Si", 0.6667, 1.0, 0.4669], ["Si", 0.8333, 0.3333, 0.4669], ["Si", 0.0, 0.6667, 0.4669], ["Si", 0.0, 0.1667, 0.4669], ["C", 0.1667, 0.6667, 0.4538], ["C", 0.3333, 0.0, 0.4538], ["C", 0.1667, 0.1667, 0.4538], ["C", 0.3333, 0.5, 0.4538], ["C", 0.5, 0.8333, 0.4538], ["C", 0.5, 0.3333, 0.4538], ["C", 0.6667, 0.6667, 0.4538], ["C", 0.8333, 0.0, 0.4538], ["C", 0.6667, 0.1667, 0.4538], ["C", 0.8333, 0.5, 0.4538], ["C", 0.0, 0.8333, 0.4538], ["C", 0.0, 0.3333, 0.4538], ["Si", 0.1667, 0.6667, 0.4144], ["Si", 0.3333, 0.0, 0.4144], ["Si", 0.1667, 0.1667, 0.4144], ["Si", 0.3333, 0.5, 0.4144], ["Si", 0.5, 0.8333, 0.4144], ["Si", 0.5, 0.3333, 0.4144], ["Si", 0.6667, 0.6667, 0.4144], ["Si", 0.8333, 0.0, 0.4144], ["Si", 0.6667, 0.1667, 0.4144], ["Si", 0.8333, 0.5, 0.4144], ["Si", 0.0, 0.8333, 0.4144], ["Si", 0.0, 0.3333, 0.4144], ["C", 1.0, 0.5, 0.4014], ["C", 0.1667, 0.8333, 0.4014], ["C", 0.0, 0.0, 0.4014], ["C", 0.1667, 0.3333, 0.4014], ["C", 0.3333, 0.6667, 0.4014], ["C", 0.3333, 0.1667, 0.4014], ["C", 0.5, 0.5, 0.4014], ["C", 0.6667, 0.8333, 0.4014], ["C", 0.5, 1.0, 0.4014], ["C", 0.6667, 0.3333, 0.4014], ["C", 0.8333, 0.6667, 0.4014], ["C", 0.8333, 0.1667, 0.4014], ["Si", 1.0, 0.5, 0.3618], ["Si", 0.1667, 0.8333, 0.3618], ["Si", 0.0, 0.0, 0.3618], ["Si", 0.1667, 0.3333, 0.3618], ["Si", 0.3333, 0.6667, 0.3618], ["Si", 0.3333, 0.1667, 0.3618], ["Si", 0.5, 0.5, 0.3618], ["Si", 0.6667, 0.8333, 0.3618], ["Si", 0.5, 1.0, 0.3618], ["Si", 0.6667, 0.3333, 0.3618], ["Si", 0.8333, 0.6667, 0.3618], ["Si", 0.8333, 0.1667, 0.3618], ["C", 0.1667, 0.6667, 0.3487], ["C", 0.3333, 0.0, 0.3487], ["C", 0.1667, 0.1667, 0.3487], ["C", 0.3333, 0.5, 0.3487], ["C", 0.5, 0.8333, 0.3487], ["C", 0.5, 0.3333, 0.3487], ["C", 0.6667, 0.6667, 0.3487], ["C", 0.8333, 0.0, 0.3487], ["C", 0.6667, 0.1667, 0.3487], ["C", 0.8333, 0.5, 0.3487], ["C", 0.0, 0.8333, 0.3487], ["C", 0.0, 0.3333, 0.3487], ["H", 0.1667, 0.6667, 0.3263], ["H", 0.3333, 0.0, 0.3263], ["H", 0.1667, 0.1667, 0.3263], ["H", 0.3333, 0.5, 0.3263], ["H", 0.5, 0.8333, 0.3263], ["H", 0.5, 0.3333, 0.3263], ["H", 0.6667, 0.6667, 0.3263], ["H", 0.8333, 0.0, 0.3263], ["H", 0.6667, 0.1667, 0.3263], ["H", 0.8333, 0.5, 0.3263], ["H", 0.0, 0.8333, 0.3263], ["H", 0.0, 0.3333, 0.3263], ["Si", 0.9961, 0.4978, 0.0002], ["Si", 0.1621, 0.8282, 0.0025], ["Si", 0.0038, 0.0018, 0.0002], ["Si", 0.1709, 0.3361, 0.0001], ["Si", 0.3338, 0.6649, 0.0016], ["Si", 0.3337, 0.1599, 0.9989], ["Si", 0.5003, 0.5017, 0.0008], ["Si", 0.6641, 0.8341, 0.0001], ["Si", 0.4926, 0.9937, 0.0004], ["Si", 0.6696, 0.3376, 0.9984], ["Si", 0.8345, 0.6691, 0.0017], ["Si", 0.8326, 0.1621, 0.9983], ["C", 0.1653, 0.6622, 0.0134], ["C", 0.331, 0.9964, 0.0142], ["C", 0.1705, 0.1683, 0.0125], ["C", 0.3339, 0.5003, 0.0144], ["C", 0.4983, 0.8325, 0.0139], ["C", 0.4997, 0.3313, 0.0116], ["C", 0.6669, 0.6685, 0.0133], ["C", 0.8341, 0.9988, 0.0126], ["C", 0.6645, 0.1649, 0.0106], ["C", 0.8323, 0.4999, 0.0141], ["C", 0.9996, 0.8347, 0.0143], ["C", 0.9988, 0.3306, 0.0118], ["Si", 0.1663, 0.6653, 0.0528], ["Si", 0.3331, 0.9997, 0.053], ["Si", 0.1678, 0.1672, 0.0522], ["Si", 0.3332, 0.5, 0.0531], ["Si", 0.4996, 0.8332, 0.053], ["Si", 0.4998, 0.3326, 0.0519], ["Si", 0.6668, 0.6673, 0.0526], ["Si", 0.8336, 0.9998, 0.0522], ["Si", 0.6662, 0.1665, 0.0516], ["Si", 0.8328, 0.4996, 0.0528], ["Si", 0.9997, 0.8339, 0.0531], ["Si", 0.9996, 0.3325, 0.0519], ["C", 0.1667, 0.5, 0.0656], ["C", 0.3333, 0.8333, 0.0656], ["C", 0.1667, 1.0, 0.0656], ["C", 0.3333, 0.3333, 0.0656], ["C", 0.5, 0.6667, 0.0656], ["C", 0.5, 0.1667, 0.0656], ["C", 0.6667, 0.5, 0.0656], ["C", 0.8333, 0.8333, 0.0656], ["C", 0.6667, 1.0, 0.0656], ["C", 0.8333, 0.3333, 0.0656], ["C", 0.0, 0.6667, 0.0656], ["C", 0.0, 0.1667, 0.0656], ["Si", 0.1667, 0.5, 0.1051], ["Si", 0.3333, 0.8333, 0.1051], ["Si", 0.1667, 1.0, 0.1051], ["Si", 0.3333, 0.3333, 0.1051], ["Si", 0.5, 0.6667, 0.1051], ["Si", 0.5, 0.1667, 0.1051], ["Si", 0.6667, 0.5, 0.1051], ["Si", 0.8333, 0.8333, 0.1051], ["Si", 0.6667, 1.0, 0.1051], ["Si", 0.8333, 0.3333, 0.1051], ["Si", 0.0, 0.6667, 0.1051], ["Si", 0.0, 0.1667, 0.1051], ["C", 0.1667, 0.6667, 0.1183], ["C", 0.3333, 0.0, 0.1183], ["C", 0.1667, 0.1667, 0.1183], ["C", 0.3333, 0.5, 0.1183], ["C", 0.5, 0.8333, 0.1183], ["C", 0.5, 0.3333, 0.1183], ["C", 0.6667, 0.6667, 0.1183], ["C", 0.8333, 0.0, 0.1183], ["C", 0.6667, 0.1667, 0.1183], ["C", 0.8333, 0.5, 0.1183], ["C", 0.0, 0.8333, 0.1183], ["C", 0.0, 0.3333, 0.1183], ["Si", 0.1667, 0.6667, 0.1577], ["Si", 0.3333, 0.0, 0.1577], ["Si", 0.1667, 0.1667, 0.1577], ["Si", 0.3333, 0.5, 0.1577], ["Si", 0.5, 0.8333, 0.1577], ["Si", 0.5, 0.3333, 0.1577], ["Si", 0.6667, 0.6667, 0.1577], ["Si", 0.8333, 0.0, 0.1577], ["Si", 0.6667, 0.1667, 0.1577], ["Si", 0.8333, 0.5, 0.1577], ["Si", 0.0, 0.8333, 0.1577], ["Si", 0.0, 0.3333, 0.1577], ["C", 1.0, 0.5, 0.1707], ["C", 0.1667, 0.8333, 0.1707], ["C", 0.0, 0.0, 0.1707], ["C", 0.1667, 0.3333, 0.1707], ["C", 0.3333, 0.6667, 0.1707], ["C", 0.3333, 0.1667, 0.1707], ["C", 0.5, 0.5, 0.1707], ["C", 0.6667, 0.8333, 0.1707], ["C", 0.5, 1.0, 0.1707], ["C", 0.6667, 0.3333, 0.1707], ["C", 0.8333, 0.6667, 0.1707], ["C", 0.8333, 0.1667, 0.1707], ["Si", 1.0, 0.5, 0.2102], ["Si", 0.1667, 0.8333, 0.2102], ["Si", 0.0, 0.0, 0.2102], ["Si", 0.1667, 0.3333, 0.2102], ["Si", 0.3333, 0.6667, 0.2102], ["Si", 0.3333, 0.1667, 0.2102], ["Si", 0.5, 0.5, 0.2102], ["Si", 0.6667, 0.8333, 0.2102], ["Si", 0.5, 1.0, 0.2102], ["Si", 0.6667, 0.3333, 0.2102], ["Si", 0.8333, 0.6667, 0.2102], ["Si", 0.8333, 0.1667, 0.2102], ["C", 0.1667, 0.6667, 0.2234], ["C", 0.3333, 0.0, 0.2234], ["C", 0.1667, 0.1667, 0.2234], ["C", 0.3333, 0.5, 0.2234], ["C", 0.5, 0.8333, 0.2234], ["C", 0.5, 0.3333, 0.2234], ["C", 0.6667, 0.6667, 0.2234], ["C", 0.8333, 0.0, 0.2234], ["C", 0.6667, 0.1667, 0.2234], ["C", 0.8333, 0.5, 0.2234], ["C", 0.0, 0.8333, 0.2234], ["C", 0.0, 0.3333, 0.2234], ["H", 0.1667, 0.6667, 0.2457], ["H", 0.3333, 0.0, 0.2457], ["H", 0.1667, 0.1667, 0.2457], ["H", 0.3333, 0.5, 0.2457], ["H", 0.5, 0.8333, 0.2457], ["H", 0.5, 0.3333, 0.2457], ["H", 0.6667, 0.6667, 0.2457], ["H", 0.8333, 0.0, 0.2457], ["H", 0.6667, 0.1667, 0.2457], ["H", 0.8333, 0.5, 0.2457], ["H", 0.0, 0.8333, 0.2457], ["H", 0.0, 0.3333, 0.2457], ["O", 0.147, 0.822, 0.6055], ["O", 0.3445, 0.6879, 0.6046], ["O", 0.612, 0.9753, 0.9215], ["O", 0.7637, 0.0062, 0.6869], ["O", 0.8341, 0.1553, 0.9643], ["O", 0.1862, 0.7995, 0.7949], ["Ge", 0.9458, 0.8324, 0.7336], ["O", 0.7247, 0.5589, 0.9196], ["O", 0.5699, 0.543, 0.8755], ["O", 0.0205, 0.0111, 0.9666], ["Ge", 0.7939, 0.0757, 0.9309], ["O", 0.9157, 0.4831, 0.7941], ["Ge", 0.0774, 0.5024, 0.8555], ["O", 0.8274, 0.8987, 0.7333], ["O", 0.8907, 0.6744, 0.7127], ["Ge", 0.2312, 0.7369, 0.7653], ["Ge", 0.7755, 0.2726, 0.6284], ["O", 0.6489, 0.834, 0.6063], ["Ge", 0.5017, 0.8278, 0.9444], ["Ge", 0.317, 0.5677, 0.8067], ["Ge", 0.5577, 0.5525, 0.9113], ["O", 0.6092, 0.463, 0.7615], ["O", 0.9174, 0.7783, 0.8839], ["O", 0.2617, 0.5197, 0.6475], ["O", 0.9466, 0.7497, 0.8269], ["O", 0.0184, 0.5017, 0.6058], ["O", 0.3633, 0.4537, 0.7885], ["O", 0.5027, 0.4872, 0.6662], ["O", 0.6337, 0.3973, 0.703], ["Ge", 0.8842, 0.6216, 0.6759], ["O", 0.4864, 0.6717, 0.9236], ["O", 0.1545, 0.8196, 0.9687], ["O", 0.682, 0.3313, 0.607], ["O", 0.3891, 0.4083, 0.9203], ["O", 0.2501, 0.2653, 0.6489], ["O", 0.0055, 0.5566, 0.6903], ["Ge", 0.0523, 0.0346, 0.9308], ["Ge", 0.6119, 0.0063, 0.6742], ["Ge", 0.0686, 0.3189, 0.9058], ["O", 0.9079, 0.7667, 0.6574], ["O", 0.3363, 0.1288, 0.9649], ["O", 0.6715, 0.1631, 0.6553], ["Ge", 0.108, 0.4334, 0.6262], ["O", 0.1741, 0.4978, 0.9232], ["Ge", 0.8978, 0.8372, 0.8522], ["O", 0.3491, 0.6634, 0.9661], ["O", 0.3906, 0.2265, 0.7957], ["O", 0.5145, 0.013, 0.7021], ["Ge", 0.035, 0.8199, 0.7959], ["Ge", 0.4976, 0.8389, 0.6192], ["O", 0.8062, 0.4556, 0.6574], ["Ge", 0.5812, 0.6183, 0.8431], ["O", 0.9307, 0.7477, 0.7656], ["Ge", 0.4901, 0.0063, 0.7378], ["O", 0.1302, 0.2519, 0.8115], ["O", 0.8321, 0.1615, 0.7432], ["Ge", 0.839, 0.5252, 0.9504], ["O", 0.135, 0.208, 0.9158], ["Be", 0.8684, 0.6536, 0.9024], ["O", 0.871, 0.9693, 0.9202], ["O", 0.5773, 0.9511, 0.7618], ["Ge", 0.1546, 0.6512, 0.9133], ["Ge", 0.9574, 0.1176, 0.8225], ["O", 0.7118, 0.2087, 0.7951], ["Ge", 0.3424, 0.4963, 0.9475], ["Ge", 0.849, 0.344, 0.8177], ["Ge", 0.2869, 0.1267, 0.64], ["O", 0.7217, 0.795, 0.8432], ["Ge", 0.473, 0.329, 0.6836], ["O", 0.1567, 0.6576, 0.8769], ["O", 0.1527, 0.526, 0.822], ["O", 0.0012, 0.9858, 0.6065], ["O", 0.1923, 0.3568, 0.9661], ["O", 0.1682, 0.9679, 0.9217], ["O", 0.5002, 0.9921, 0.6052], ["O", 0.4335, 0.6385, 0.8351], ["O", 0.4757, 0.494, 0.6083], ["O", 0.4556, 0.9581, 0.9655], ["O", 0.8569, 0.6893, 0.6064], ["Be", 0.9678, 0.568, 0.7218], ["O", 0.1716, 0.2189, 0.7557], ["O", 0.8341, 0.4298, 0.7389], ["O", 0.1561, 0.3335, 0.6045], ["O", 0.8293, 0.177, 0.6057], ["O", 0.344, 0.6774, 0.7777], ["O", 0.1202, 0.9694, 0.7241], ["O", 0.5301, 0.1806, 0.7471], ["O", 0.5016, 0.8481, 0.6553], ["O", 0.0921, 0.0029, 0.7957], ["O", 0.347, 0.1638, 0.6058], ["O", 0.9676, 0.6059, 0.9194], ["Ge", 0.2119, 0.1853, 0.789], ["O", 0.1514, 0.9602, 0.6495], ["Ge", 0.2834, 0.9565, 0.9479], ["O", 0.8374, 0.0197, 0.7946], ["Ge", 0.375, 0.4455, 0.6393], ["O", 0.8428, 0.6715, 0.9677], ["O", 0.3071, 0.8144, 0.9254], ["O", 0.9807, 0.5024, 0.9662], ["O", 0.6102, 0.5052, 0.8203], ["O", 0.1152, 0.3767, 0.8716], ["Ge", 0.0097, 0.8414, 0.6244], ["Be", 0.9256, 0.4306, 0.67], ["Be", 0.9356, 0.4943, 0.7642], ["O", 0.8823, 0.2395, 0.9112], ["O", 0.3094, 0.8738, 0.7407], ["O", 0.4953, 0.516, 0.9673], ["O", 0.9846, 0.0257, 0.8498], ["O", 0.3483, 0.2705, 0.7112], ["O", 0.0396, 0.1703, 0.7047], ["Ge", 0.6465, 0.3604, 0.7379], ["O", 0.9548, 0.3392, 0.6489], ["O", 0.6887, 0.3633, 0.9639], ["Ge", 0.5045, 0.4147, 0.7915], ["O", 0.6484, 0.8476, 0.9664], ["Ge", 0.7424, 0.0859, 0.7756], ["Ge", 0.8634, 0.0625, 0.7175], ["Ge", 0.1749, 0.1559, 0.7225], ["O", 0.8908, 0.2245, 0.8355], ["O", 0.0772, 0.6022, 0.7478], ["O", 0.4376, 0.1818, 0.6625], ["O", 0.8947, 0.4523, 0.8492]]}, "definitions": "The barrier for holes is the channel's valence edge less the insulator's, and that for electrons is the insulator's conduction edge less the channel's. By our own rule, the glass's valence edge passes over one filled level for every 20 anions, which in oxides usually puts it 0.2 to 0.7 eV under the highest, and with nitrogen can put it further. Its conduction edge passes over up to as many empty levels that are spread over fewer than ten atoms.", "run_times": ["r²SCAN and HSE06 on the channel's crystal (8 atoms): 8 s on 16 vCPUs (Intel Xeon).", "melt, quench and vibrations of the glass with PET-MAD, 6 runs (116 atoms): 1,809 to 2,325 s each on 4 vCPUs (AMD EPYC).", "r²SCAN relaxation of the glass in the DFT code, 6 runs (116 atoms): 219 to 314 s each on 16 vCPUs (Intel Xeon).", "levels of the glass in the DFT code, once with HSE06 and twice with dielectric-dependent PBE0, 6 runs (116 atoms): 659 to 885 s each on 16 vCPUs (Intel Xeon).", "melt and quench of the insulator on the channel with PET-MAD, 10 runs (290 atoms): 840 to 2,121 s each on 16 vCPUs (AMD EPYC, Intel Xeon).", "r²SCAN relaxation of the stack in the DFT code, 10 runs (386 atoms): 261 to 732 s each on 16 vCPUs (Intel Xeon)."]}